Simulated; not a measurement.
{"formula": "HfRu2RhB", "space_group": "P4/mmm", "property": "relaxed structure and formation energy", "method": {"name": "r²SCAN", "program": "dft", "known_error": "On alloys and other crystals with few anions or none in our tests, it missed measured formation enthalpies by 0.05 eV per atom and volumes by 1.5% on average. Its competing phases and elements may have used any of our builds. Put on one zero, their energies agreed within 0.13 meV per atom in nine of ten, but about one magnetic run in fifty ended in another state."}, "notes": ["A learned potential took the relaxation's first steps, and DFT finished it. No distortion of lower symmetry was looked for, except any that an order of spins or orbitals brings, so the crystal may be unstable against one.", "The values with spin–orbit coupling rest on a further run, with no atom moved. All the others leave it out.", "The hull is built from a list of measured and predicted phases of these elements, in the same method. Most of those were relaxed by a learned potential and then loosely by DFT, which in a few left the potential's cell as it was.", "In our tests the cohesive energies of 22 transition metals missed by 0.4 eV per atom on average, and a compound carries its elements' errors in proportion.", "The states at the Fermi level are averaged over about 0.1 eV.", "Our list of phases has no other structure of this formula, so none was compared."], "structure": {"cell": {"a": 4.109, "c": 4.047}, "sites": [["Hf", "1a", 0, 0, 0], ["Ru", "2e", 0, 0.5, 0.5], ["Rh", "1c", 0.5, 0.5, 0], ["B", "1d", 0.5, 0.5, 0.5]], "relaxed_in": "r²SCAN", "before_relaxation": {"source": "a calculated one from the Alexandria database", "space_group": "P4/mmm", "cell": {"a": 4.137, "c": 4.079}, "sites": [["Hf", "1a", 0, 0, 0], ["Ru", "2e", 0, 0.5, 0.5], ["Rh", "1c", 0.5, 0.5, 0], ["B", "1d", 0.5, 0.5, 0.5]]}}, "values": {"formation_energy_eV_per_atom": -0.632, "energy_above_hull_meV_per_atom": 25, "cohesive_energy_eV_per_atom": 6.75, "band_gap_eV": 0.0, "states_at_fermi_level_per_eV_per_atom": 0.33, "unenhanced_sommerfeld_coefficient_mJ_per_K2_per_mol_of_atoms": 0.77, "density_g_per_cm3": 12.01, "volume_Å3_per_atom": 13.67, "magnetic_order": "none", "formation_energy_with_spin_orbit_eV_per_atom": -0.63, "band_gap_with_spin_orbit_eV": 0.0, "states_at_fermi_level_with_spin_orbit_per_eV_per_atom": 0.33, "dimensions_of_bonding": 3, "is_polar": false, "nearest_neighbours_Å": {"Rh–B": 2.02, "Ru–B": 2.05, "Hf–Ru": 2.88}, "neighbours": {"Hf": "8 Ru at 2.88 Å and 4 Rh at 2.91 Å [cuboctahedron]", "Ru": "2 B at 2.05 Å (180° apart), 4 Hf at 2.88 Å, 4 Rh at 2.88 Å and 4 Ru at 2.91 Å", "Rh": "2 B at 2.02 Å (180° apart), 8 Ru at 2.88 Å and 4 Hf at 2.91 Å", "B": "2 Rh at 2.02 Å and 4 Ru at 2.05 Å [BRh₂Ru₄ octahedron]"}, "lowest_mixture_of_other_formulas": [{"formula": "Hf2Ru5B4", "space_group": "Pbam", "share_of_atoms": 0.321, "formation_energy_eV_per_atom": -0.624, "structure_is_by_analogy": true}, {"formula": "Hf2Rh6B", "space_group": "Fm-3m", "share_of_atoms": 0.3, "formation_energy_eV_per_atom": -0.913, "structure_is_by_analogy": true}, {"formula": "Hf3Ru5B2", "space_group": "P4/mbm", "share_of_atoms": 0.25, "formation_energy_eV_per_atom": -0.73, "structure_is_by_analogy": true}, {"formula": "Ru", "share_of_atoms": 0.129}], "energy_above_that_mixture_meV_per_atom": 25}, "notes_on_the_results": {"notes": ["The formation energy is relative to hcp Hf, hcp Ru, fcc Rh and α-rhombohedral B.", "No lower state came from starting with parallel spins. The first, coarse run had moments, which died in the relaxation."]}, "run_times": {"relaxation_and_ground_state": ["The learned potential PET-MAD, first guess at the structure, which DFT may not use (5 atoms): 14 s on 4 vCPUs (AMD EPYC).", "r²SCAN single point, 5 runs (5 atoms): from 4 s (432 k-points, light settings) to 8 s (432 k-points, spin-polarised, light settings) on 4 vCPUs (AMD EPYC), summing to 33 s.", "r²SCAN relaxation, 2 runs (5 atoms, 588 k-points, spin-polarised, 4 steps): 14 to 18 s each on 4 vCPUs.", "r²SCAN single point with band energies (5 atoms, 640 k-points, bands at 283 k-points): 9 s on 4 vCPUs (AMD EPYC).", "r²SCAN single point with density of states (5 atoms, 250 k-points, 2,000-point k-mesh for the density of states): 10 s on 4 vCPUs (AMD EPYC).", "r²SCAN+SOC single point with density of states (5 atoms, 250 k-points, 2,000-point k-mesh for the density of states): 13 s on 16 vCPUs (AMD EPYC).", "Together these used 10 vCPU-minutes."]}}